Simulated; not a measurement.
{"formula": "Ba3Sc2S6", "space_group": "I4/mmm", "property": "electric field gradients and quadrupole couplings", "method": {"name": "r²SCAN+rVV10", "program": "dft", "known_error": "In our tests on 74 crystals, 83 quadrupole couplings of various elements lay typically 10% from the measured ones, and within 25% four times in five, though small ones can be far off."}, "notes": ["The gradients are for atoms at rest. Vzz is the tensor's principal value of largest size. A coupling is the size of eQVzz/h, for the isotope's tabulated quadrupole moment Q (Stone, IAEA, INDC(NDS)-0833, 2021). A site's number counts its element's sites in the structure's order.", "The remaining notes are on the crystal's structure and ground state.", "The gap in r²SCAN+rVV10 is typically 20 to 30% too narrow, by our tests."], "caution": "The crystal's structure or ground state is in some doubt; see the notes after the results.", "structure": {"cell": {"a": 4.927, "c": 24.814}, "sites": [["Ba", "2a", 0, 0, 0], ["Ba", "4e", 0, 0, 0.1758], ["Sc", "4e", 0, 0, 0.3971], ["S", "4e", 0, 0, 0.301], ["S", "8g", 0, 0.5, 0.0826]], "relaxed_in": "r²SCAN+rVV10", "starting_structure": "a calculated one from the Alexandria database"}, "values": {"sites": {"Ba1": {"Vzz_1e21_V_per_m2": -3.99, "asymmetry": 0.0, "isotope": "137Ba", "quadrupole_coupling_size_MHz": 22.8, "highest_NQR_line_MHz": 11.4}, "Ba2": {"Vzz_1e21_V_per_m2": -5.6, "asymmetry": 0.0, "isotope": "137Ba", "quadrupole_coupling_size_MHz": 32.0, "highest_NQR_line_MHz": 16.0}, "Sc": {"Vzz_1e21_V_per_m2": 2.88, "asymmetry": 0.0, "Vzz_axis": "along c (towards a neighbouring S)", "isotope": "45Sc", "quadrupole_coupling_size_MHz": 15.3, "highest_NQR_line_MHz": 3.29}, "S1": {"Vzz_1e21_V_per_m2": -2.5, "asymmetry": 0.0, "isotope": "33S", "quadrupole_coupling_size_MHz": 4.2, "highest_NQR_line_MHz": 2.1}, "S2": {"Vzz_1e21_V_per_m2": -2.83, "asymmetry": 0.37, "isotope": "33S", "quadrupole_coupling_size_MHz": 4.74, "highest_NQR_line_MHz": 2.42}}}, "ground_state": {"method": "r²SCAN+rVV10", "program": "dft", "energy_above_hull_meV_per_atom": 55, "magnetic_order": "none"}, "notes_on_the_results": {"notes": ["The remaining notes are on the crystal's structure and ground state.", "The crystal lies 55 meV per atom above another structure of this formula, one from our own calculations in space group R-3c."]}, "run_times": {"this_property": ["r²SCAN+rVV10 single point with electric field gradients (11 atoms, 128 k-points): 18 s on 4 vCPUs (AMD EPYC)."]}}